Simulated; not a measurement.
{"formula": "(HCl)2(SeCl4)", "space_group": "C2/c", "property": "relaxed structure and formation energy", "method": {"name": "r²SCAN+rVV10", "program": "dft", "known_error": "On molecular and organic crystals with hydrogen in our tests, none with a Hubbard U, it put 14 formation energies 0.1 eV per atom below their measured enthalpies, and made volumes 5% too small, on average. Its competing phases and elements may have used any of our builds. Put on one zero, their energies agreed within 0.13 meV per atom in nine of ten, but about one magnetic run in fifty ended in another state."}, "notes": ["The hull is built from a list of measured and predicted phases of these elements, in the same method. Most of those were relaxed by a learned potential and then loosely by DFT, which in a few left the potential's cell as it was.", "The formation energy leaves out zero-point energy, which matters with so much hydrogen.", "The cohesive energy is relative to free atoms, and not to free molecules.", "A label such as Cl1 counts that element's sites, in the structure's order.", "Our list of phases has no other structure of this formula, so none was compared.", "In a crystal of molecules, the gap in r²SCAN+rVV10 was typically 35 to 45% narrower than by G₀W₀ in our tests."], "values": {"formation_energy_eV_per_atom": -0.547, "energy_above_hull_meV_per_atom": 25, "cohesive_energy_eV_per_atom": 2.24, "band_gap_eV": 3.13, "gap_is_direct": false, "least_direct_gap_eV": 3.19, "density_g_per_cm3": 2.36, "volume_Å3_per_atom": 22.99, "magnetic_order": "none", "dimensions_of_bonding": 0, "is_polar": false, "nearest_neighbours_Å": {"H–Cl": 1.3, "Se–Cl": 2.19}, "neighbours": {"H": "1 Cl at 1.30 Å, facing 1 Cl at 2.32 Å (Cl–H···Cl 174°)", "Se": "6 Cl (2 at 2.19, 2 at 2.42 and 2 at 2.81 Å)", "Cl1": "1 Se at 2.19 Å", "Cl2": "2 Se at 2.42 and 2.81 Å (94° apart)", "Cl3": "1 H at 1.30 Å"}, "lowest_mixture_of_other_formulas": [{"formula": "SeCl4", "space_group": "C2/c", "share_of_atoms": 0.556, "formation_energy_eV_per_atom": -0.523, "structure_is_from": "the Materials Project"}, {"formula": "HCl", "space_group": "Cmc2_1", "share_of_atoms": 0.444, "formation_energy_eV_per_atom": -0.632, "structure_is_from": "the Materials Project"}], "energy_above_that_mixture_meV_per_atom": 25}, "structure": {"cell": {"a": 12.533, "b": 11.156, "c": 6.068, "beta": 102.71}, "sites": [["H", "8f", 0.1308, 0.018, 0.3193], ["Se", "4e", 0, 0.6058, 0.25], ["Cl", "8f", 0.1078, 0.2636, 0.6409], ["Cl", "8f", 0.12, 0.4162, 0.1192], ["Cl", "8f", 0.1306, 0.0882, 0.1486]], "relaxed_in": "r²SCAN+rVV10", "before_relaxation": {"source": "a calculated one from the Alexandria database", "space_group": "C2/c", "cell": {"a": 14.59, "b": 12.441, "c": 6.218, "beta": 99.15}, "sites": [["H", "8f", 0.1373, 0.0207, 0.3281], ["Se", "4e", 0, 0.5941, 0.25], ["Cl", "8f", 0.0928, 0.2873, 0.6309], ["Cl", "8f", 0.1018, 0.4257, 0.0978], ["Cl", "8f", 0.1371, 0.0841, 0.1618]]}}, "notes_on_the_results": {"notes": ["DFT reaches this structure both by itself and after a learned potential has taken the relaxation's first steps. No distortion of lower symmetry was looked for, except any that an order of spins or orbitals brings, so the crystal may be unstable against one.", "Through its 6 Cl, Se shares edges with 2 Se.", "The strongest bonds, judged by their lengths, form separate SeCl₄ and HCl groups, and the shortest contact between those is H–Cl at 2.32 Å. That joins two of one kind of part, and not parts of different kinds. Between atoms other than H it is Se–Cl at 2.81 Å.", "The formation energy is relative to H₂ molecules, trigonal Se and Cl₂ molecules.", "No moments survive from a start with parallel spins.", "The band gap is indirect, from a point near k = (0, 0.8, 0) to Γ. The least direct gap lies at a point near k = (0, 0.66, 0). Here k is in the reciprocal axes of the conventional cell."]}, "run_times": {"relaxation_and_ground_state": ["The learned potential PET-MAD, first guess at the structure, which DFT may not use (18 atoms): 13 s on 4 vCPUs (Intel Xeon).", "r²SCAN+rVV10 single point, 2 runs (18 atoms, 24 k-points, spin-polarised): 5 to 7 s each on 16 vCPUs (AMD EPYC).", "r²SCAN+rVV10 relaxation, 5 runs (18 atoms): from 5 s (24 k-points, 2 steps) to 40 s (90 k-points, 2 steps) on 16 vCPUs, summing to 77 s.", "r²SCAN+rVV10 single point with band energies, 2 runs (18 atoms, 24 k-points): 9 s (bands at 30 k-points) and 18 s (bands at 81 k-points) on 16 vCPUs (Intel Xeon).", "Together these used 32 vCPU-minutes."]}}